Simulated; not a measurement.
{"property": "core-level binding energies and their shifts (XPS)", "surface": "bare Mo(110)", "species": "TiI4 (titanium tetraiodide), adsorbed whole. Its Ti is bonded to 4 Mo of the surface; 2 of its I are each bonded to 3 Mo of the surface; 2 of its I are each bonded to 2 Mo of the surface.", "structure_from": "r²SCAN+rVV10 in our DFT code relaxed it, after a search with a learned potential. It's the lowest structure found in which the adsorbate stays whole, but the search also met a lower product of a reaction. In that functional it lies at -6.34 eV from the clean slab and the free adsorbate.", "series": ["Core levels after adsorption of compounds of Ti on bare Mo(110), changing the ligands", "Core levels after adsorption of the compounds MI4 on bare Mo(110), changing the central atom M", "Core levels after adsorption of TiI4 on the close-packed faces of bare metals, changing the metal", "Core levels after adsorption of TiI4 on the metals, nitrides and oxides that meet in selective deposition, changing the surface"], "slab": "The slab was cut from the bulk crystal, with 4 atomic layers. The lowest 2 are held at the bulk's places. Here its cell has 64 Mo, Ti and 4 I in all, on 1.12 nm², which makes 0.89 of the added species per nm².", "definition": "A binding energy is the energy that takes one electron out of that atom's core shell, with the other electrons relaxed and the nuclei held, as in the main line of an X-ray photoelectron spectrum (XPS). It counts from the Fermi level. For a shift from a gas, the clean face's work function is added. A shift is this line less the other, so that a positive one is a higher binding energy. Its initial-state part is the change in the depth of the shell's Kohn–Sham level without a hole, and its final-state part is the rest, which is negative where the hole is better screened. Satellites, multiplets and vibrations are left out.", "method": "Plane-wave PAW DFT in VASP 6.6.1, in r²SCAN, RPBE and PBEsol, all on that one structure, with a cutoff of 450 eV, real-space projectors, Gaussian smearing of 0.15 eV, a Γ-centred 3×3 mesh, and the Coulomb kernel cut off across the vacuum. The PAW files are Mo_sv, Ti_sv and I. Each energy is the difference of two self-consistent total energies, with and without the hole (ΔSCF). The hole is spherical and has no spin, and the rest of the core is frozen. The runs have no spin. The electron goes to the Fermi level. Our own classical correction, for a charge and its mirror image with the calculated dipole, takes out the repulsion of the hole's periodic images. Charges are Bader's, from critic2, and count the hole's own. They're only a rough guide to a shift, since a hole makes its atom's basin swell, and the border between two atoms of one element moves easily. So a species' gain of Bader electrons overstates what the hole draws from the slab, most of all where its atom is bonded to the surface. A bond here is a distance within about 0.4 Å of the sum of two covalent radii.", "scale": "The calculation gives only differences, so each functional is made to match one measured line of each element, which no shift depends on: Ti 2p3/2 at 453.8 eV from the Fermi level in titanium (as given by the X-Ray Data Booklet); I 3d5/2 at 627.56 eV in HI gas (as given by Beach, 1985); Mo 3d5/2 at 227.9 eV from the Fermi level in molybdenum (as given by the X-Ray Data Booklet).", "known_errors": "Our lab check was on faces of metals, clean and with atoms or small molecules. r²SCAN missed 19 measured shifts of the substrate's own top atoms by 0.07 eV on average, or 20% of their mean size (RPBE by 0.06 eV and PBEsol by 0.06 eV), and by 0.1 at most, and had the right sign in 15 of the 15 of 0.2 eV or more. It missed 34 binding energies by 0.20 eV on average, or 0.05% (RPBE by 0.26 eV and PBEsol by 0.27 eV), and by 0.7 at most. In a change of those from one species or surface to another it missed by 0.29 eV, or 23% of the changes' mean size. That met our own marks. It had no case like this one, with such a species on this sort of substrate, so these values' errors may be larger. A transition metal's own line in a compound is less sure: r²SCAN missed 6 measured shifts of Ti, Cr, Fe and Co between gases by 0.45 eV on average, or 18% (HSE06 by 0.30 eV). The scale of Ti is set in a metallic crystal, and carries over to other materials less well. On such scales r²SCAN's binding energies of gases were off from measurements by -0.1 to +0.1 eV for Sn, -1.2 to -0.3 eV for Ti, -1.1 to -0.3 eV for Cr, +0.3 to +0.4 eV for Fe and +0.2 to +0.9 eV for Co (at most 0.3%), and no other element was tested. A distance between such a line and another element's has that error too, and shifts between like compounds should be surer. On the molecules by which we chose the PAW files, r²SCAN's shifts differed on average from those of all-electron PySCF, whose whole core relaxes, by 0.09 eV for Ti (3%; 3 molecules; 0.10 eV in the final-state part alone), 0.05 eV for I (1%; 3 molecules; 0.32 eV in the final-state part alone) and 0.17 eV for Mo (3%; 4 molecules; 0.04 eV in the final-state part alone). In tests on Al, Cu or Ru, a line moved by 0.02 eV on average and 0.07 at most with the holes twice as far apart, at the same coverage (6 holes, in PBEsol); by 0.01 eV on average and 0.02 at most with a finer k-mesh (6 holes, in PBEsol); by 0.04 eV on average and 0.14 at most with a cutoff of 600 eV and exact projectors (6 holes, in r²SCAN). At the top of a tall species the holes' distance moved one by 0.11 eV. No thicker slab of a metal was tested. No shift of a surface species from a free molecule was checked against measurements, and such a one also has the error of the face's vacuum level. The lines are for this coverage, and include the field of the species in the other cells. In three PBEsol tests outside metals, a quarter of the coverage moved a line by 0.14 to 0.37 eV, or 14 to 27% of the species' change to the vacuum level. A line also depends on its structure: bonds 0.02 Å shorter moved one molecule's Hf 4f by 0.22 eV.", "doubts_on_the_structure": ["It counts as whole, but has 2 I–Ti bonds stretched by over 18%, and so has gone part of the way to a reaction."], "substrate": {"about": "Its own lines are of a hole in a supercell of 64 atoms of the bulk crystal, at the slab's calculated lattice. The scales' crystals have lattices of their own, so even a pure metal's line can differ a little from the one that sets its scale.", "binding_energy_eV": {"Mo 3d5/2": {"r²SCAN": 227.9, "RPBE": 227.9, "PBEsol": 227.9}}, "clean_face's_work_function_eV": {"r²SCAN": 4.63, "RPBE": 4.45, "PBEsol": 4.74}, "work_function_with_the_species_in_r²SCAN_eV": 3.88}, "lines": [{"line": "Ti 2p3/2", "atom": "Ti1", "which_is": "Ti in TiI4, bonded to 4 I, and to 4 Mo of the surface", "atoms_like_it_with_itself": 1, "bond_lengths_ang": {"I": [2.86, 2.86, 3.01, 3.01], "surface Mo": [2.52, 2.52, 3.26, 3.27]}, "height_over_the_clean_face's_outermost_heavy_atom_ang": 2.1, "doubt": "So cases with and without spin compare poorly.", "binding_energy_eV": {"RPBE": 453.88, "PBEsol": 453.89}, "shifts": [{"from": "free TiI4's Ti bonded to 4 I", "eV": {"RPBE": -4.45, "PBEsol": -4.18}, "initial-state_part_in_r²SCAN_eV": -1.96, "final-state_part_in_r²SCAN_eV": -2.71}], "in_r²SCAN": {"bader_charge_without_and_with_the_hole_e": [1.14, 0.77], "species'_gain_of_bader_electrons_with_the_hole": 1.26, "correction_for_the_hole's_images_already_included_eV": 0.0}}, {"line": "I 3d5/2", "atom": "I2", "which_is": "I in TiI4, bonded to Ti, and to 3 Mo of the surface", "atoms_like_it_with_itself": 2, "bond_lengths_ang": {"Ti": [3.01], "surface Mo": [2.84, 2.92, 2.93]}, "height_over_the_clean_face's_outermost_heavy_atom_ang": 2.4, "binding_energy_eV": {"r²SCAN": 620.39, "RPBE": 620.42, "PBEsol": 620.41}, "shifts": [{"from": "free TiI4's I bonded to Ti", "eV": {"r²SCAN": -1.13, "RPBE": -1.21, "PBEsol": -1.02}, "initial-state_part_in_r²SCAN_eV": 1.16, "final-state_part_in_r²SCAN_eV": -2.29}], "in_r²SCAN": {"bader_charge_without_and_with_the_hole_e": [-0.5, -0.13], "species'_gain_of_bader_electrons_with_the_hole": 0.72, "correction_for_the_hole's_images_already_included_eV": 0.0}}, {"line": "I 3d5/2", "atom": "I3", "which_is": "I in TiI4, bonded to Ti, and to 2 Mo of the surface", "atoms_like_it_with_itself": 2, "bond_lengths_ang": {"Ti": [2.86], "surface Mo": [2.89, 2.96]}, "height_over_the_clean_face's_outermost_heavy_atom_ang": 2.7, "binding_energy_eV": {"r²SCAN": 620.22, "RPBE": 620.25, "PBEsol": 620.24}, "shifts": [{"from": "free TiI4's I bonded to Ti", "eV": {"r²SCAN": -1.3, "RPBE": -1.38, "PBEsol": -1.19}, "initial-state_part_in_r²SCAN_eV": 0.84, "final-state_part_in_r²SCAN_eV": -2.14}], "in_r²SCAN": {"bader_charge_without_and_with_the_hole_e": [-0.55, -0.11], "species'_gain_of_bader_electrons_with_the_hole": 0.71, "correction_for_the_hole's_images_already_included_eV": -0.01}}, {"line": "Mo 3d5/2", "atom": "Mo4", "which_is": "surface Mo bonded to 10 Mo, and to Ti and I of the species", "atoms_like_it_with_itself": 2, "bond_lengths_ang": {"Mo": "2.61 to 3.20", "species Ti": [2.52], "species I": [2.93]}, "height_over_the_clean_face's_outermost_heavy_atom_ang": 0.0, "binding_energy_eV": {"r²SCAN": 227.49, "RPBE": 227.5, "PBEsol": 227.5}, "shifts": [{"from": "the substrate's own line", "eV": {"r²SCAN": -0.41, "RPBE": -0.39, "PBEsol": -0.39}, "initial-state_part_in_r²SCAN_eV": -0.37, "final-state_part_in_r²SCAN_eV": -0.04}], "in_r²SCAN": {"bader_charge_without_and_with_the_hole_e": [-0.07, -0.52], "correction_for_the_hole's_images_already_included_eV": 0.0}}, {"line": "Mo 3d5/2", "atom": "Mo5", "which_is": "surface Mo bonded to 10 Mo, and to I and Ti of the species", "atoms_like_it_with_itself": 2, "bond_lengths_ang": {"Mo": "2.67 to 3.20", "species I": [2.89], "species Ti": [3.26]}, "height_over_the_clean_face's_outermost_heavy_atom_ang": 0.1, "binding_energy_eV": {"r²SCAN": 227.79, "RPBE": 227.77, "PBEsol": 227.78}, "shifts": [{"from": "the substrate's own line", "eV": {"r²SCAN": -0.11, "RPBE": -0.12, "PBEsol": -0.12}, "initial-state_part_in_r²SCAN_eV": 0.03, "final-state_part_in_r²SCAN_eV": -0.14}], "in_r²SCAN": {"bader_charge_without_and_with_the_hole_e": [0.11, -0.34], "correction_for_the_hole's_images_already_included_eV": 0.0}}, {"line": "Mo 3d5/2", "atom": "Mo6", "which_is": "surface Mo bonded to 10 Mo, and to I of the species", "atoms_like_it_with_itself": 6, "bond_lengths_ang": {"Mo": "2.67 to 3.16", "species I": [2.92]}, "height_over_the_clean_face's_outermost_heavy_atom_ang": 0.0, "binding_energy_eV": {"r²SCAN": 227.66, "RPBE": 227.65, "PBEsol": 227.66}, "shifts": [{"from": "the substrate's own line", "eV": {"r²SCAN": -0.24, "RPBE": -0.25, "PBEsol": -0.24}, "initial-state_part_in_r²SCAN_eV": -0.09, "final-state_part_in_r²SCAN_eV": -0.15}], "in_r²SCAN": {"bader_charge_without_and_with_the_hole_e": [0.04, -0.39], "range_of_the_like_atoms'_initial-state_shifts_from_this_one_eV": [-0.03, 0.05], "correction_for_the_hole's_images_already_included_eV": 0.0}}], "agreement_of_the_functionals": {"shifts_whose_sign_they_agree_on": 6, "shifts_whose_sign_they_disagree_on": 0, "their_mean_span": "0.15 eV, or 12% of the shifts' mean size"}, "clean_face's_top_atoms'_binding_energies_in_r²SCAN_eV": ["Mo bonded to 10 Mo, 0.0 Å deep: 227.71", "Mo bonded to 14 Mo, 2.1 Å deep: 228.03"], "structure": {"about": "In Å, with z along the outward normal. The atoms with lines are numbered, and the rest of the species and the slab's nearest atoms follow.", "cell_ang": [[10.891, 0.0, 0.0], [-3.63, 10.268, 0.0], [0.0, 0.0, 20.0]], "atoms": ["Ti1 0.00 0.00 0.00", "I2 0.10 -2.99 0.32", "I3 2.80 0.07 0.60", "Mo4 -0.40 1.36 -2.09", "Mo5 -2.26 -1.24 -1.99", "Mo6 -1.38 -3.85 -2.04", "I -0.09 2.99 0.32", "I -2.80 -0.08 0.60", "Mo 0.41 -1.36 -2.09", "Mo 0.48 2.59 -4.21", "Mo -0.47 -2.59 -4.21", "Mo -2.28 -5.15 -4.20", "Mo 2.27 1.24 -1.99", "Mo -1.36 -0.02 -4.21", "Mo -4.06 -3.83 -2.06", "Mo -3.21 1.29 -2.00", "Mo -4.98 -1.29 -2.07", "Mo -3.17 -2.58 -4.19", "Mo -1.43 3.90 -2.01", "Mo -0.44 -6.44 -2.06", "Mo 1.44 -3.90 -2.01", "Mo 1.39 3.85 -2.04", "Mo 3.22 -1.28 -2.00", "Mo -2.27 2.58 -4.20", "Mo 1.37 0.02 -4.21", "Mo 0.45 -5.14 -4.19", "Mo -4.07 0.00 -4.18", "Mo -3.19 -6.43 -2.06"]}, "run_times": ["the ground state of a slab in VASP, in PBEsol and then RPBE and then r²SCAN (69 atoms): 2,955 s on 16 vCPUs (Intel Xeon).", "a core hole of a slab in VASP, in PBEsol and then RPBE and then r²SCAN, 6 runs (69 atoms): 2,789 to 4,346 s each on 16 vCPUs (AMD EPYC, Intel Xeon)."]}